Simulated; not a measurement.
{"formula": "InSb", "space_group": "F-43m", "property": "a dopant's or impurity's charge states, levels and formation energy", "of": {"defect": "Fe on In's site"}, "series": ["Guests on In's site in InSb (F-43m)", "Fe on In's site in different crystals"], "results": {"r²SCAN+rVV10": {"method": {"name": "r²SCAN+rVV10 supercell at one k-point, searched from several starting structures in PBEsol, corrected for its size, and set against HSE06's band edges, with the energies of the states that are stable or nearly so from a larger supercell of 128 atoms at four k-points", "program": "VASP 6.6.1 for the supercells and the alignment of the band edges, and our DFT code for the host's permittivities, gap in HSE06 and competing phases, with our own scripts for the search, the relaxations and the size correction", "known_error": "As it's run here, against 45 measured levels of 3d metals on a site (19 in Si or Ge), this method was 0.21 eV off on average, or 17% of the gap (101% at worst), and mostly too high, where guessing mid-gap is 24% off. Any that it didn't find in the gap (8) count as at its edge. That missed our pass mark, since it often mistook the change from one guest to another. As it's run here, 30 levels of 3d metals were 0.19 eV from measured ones on average, or 22% of their mean depth, and mostly too high. Any that it didn't find in the gap (1) count as at its edge. For impurities of all sorts it missed our pass mark in Ge, since it lacked over a fifth of the levels and it often mistook the change from one guest to another: 29 levels were 24% of the gap off on average, and mostly too high. The tests of the method as it's run here weren't blind: the calculation, and our rules for which values count, were refined after results on those cases had been seen, though nothing was fitted to them. With earlier builds and no larger supercell, a blind test passed our mark on 28 levels of Ti to Cu, nearly all in tetrahedral semiconductors, whose depths were 0.18 eV from measured ones on average (21% of the mean depth), though both in gaps of over 3.5 eV were 0.8 eV too high. Formation energies were checked only for 8 interstitial 3d metals in Si, and were 0.43 eV (16%) from measured ones on average, and mostly too low.", "formation_energies": "They are VASP's, all raised by 0.01 eV, which is our DFT code's difference from it on single points at a charge of 0, each with its own elements. That is because VASP's PAW files here are lighter."}, "values": {"host_band_gap_in_HSE06_eV": 0.36, "stable_charges": [0], "further_charges_may_be_stable": true, "transition_levels": [], "formation_energy_with_fermi_level_at_valence_band_top_eV": {"0": 1.33, "-1": 1.7, "-2": 2.73}, "formation_energy_with_fermi_level_in_mid_gap_eV": 1.33, "growth_for_these_energies": {"favours_the_defect": "most", "chemical_potentials_from_elements_at_0_K_eV": {"Fe": 0.0, "In": -0.41}, "in_equilibrium_with": ["elemental Fe", "elemental Sb"]}, "unpaired_electrons": {"0": 5}}, "bader_charges": {"method": "Bader's partition of r²SCAN+rVV10's density in our DFT code, on VASP's structures and spins, in units of e. They are usually much smaller than formal charges.", "by_the_cell's_charge": {"0": {"guest": 0.59, "atom_that_it_replaces": 0.53, "nearest_neighbours": [{"element": "Sb", "count": 4, "mean_charge": -0.54, "in_the_perfect_crystal": -0.53}]}}}, "second_code": {"method": "Our DFT code repeated the stable states in r²SCAN+rVV10 as single points on VASP's structures and spins, with its own PAW files and its own energies of the elements. It then searched each for a lower electronic state, with the spin free and the atoms held. The structures, the band edges, any change in a larger supercell and any hydrogen-like estimate are taken from the first calculation, so those aren't checked.", "formation_energy_from_the_elements_in_mid_gap": {"VASP_eV": 1.73, "dft_eV": 1.74, "difference_as_percent": 0.8}, "search_by_charge": {"0": "It found no state more than 0.05 eV lower."}}}, "HSE06": {"method": {"name": "HSE06 supercell at one k-point, with the atoms relaxed from where r²SCAN+rVV10 left them after a search in PBEsol, and corrected for its size, with r²SCAN+rVV10's changes of energy in a larger supercell of 128 atoms at four k-points", "program": "Our DFT code, after the semilocal runs in VASP 6.6.1, with our own scripts for the search, the relaxations and the size correction", "known_error": "As it's run here, against 45 measured levels of 3d metals on a site (19 in Si or Ge), this method was 0.18 eV off on average, or 16% of the gap (101% at worst), where guessing mid-gap is 24% off. Any that it didn't find in the gap (7) count as at its edge. That missed our pass mark, since it often mistook the change from one guest to another. As it's run here, 30 levels of 3d metals were 0.18 eV from measured ones on average, or 21% of their mean depth. Any that it didn't find in the gap (5) count as at its edge. For impurities of all sorts it missed our pass mark in Ge, since it lacked over a fifth of the levels and it often mistook the change from one guest to another: 30 levels were 24% of the gap off on average, and mostly too high. The tests of the method as it's run here weren't blind: the calculation, and our rules for which values count, were refined after results on those cases had been seen, though nothing was fitted to them."}, "values": {"host_band_gap_eV": 0.36, "stable_charges": [0, -1], "further_charges_may_be_stable": true, "transition_levels": [{"charges": "0/-1", "above_valence_band_eV": null, "below_conduction_band_eV": null}]}}, "DD-RSH-CAM": {"method": {"name": "DD-RSH-CAM supercell at one k-point, with the atoms relaxed from where r²SCAN+rVV10 left them after a search in PBEsol, and corrected for its size, with r²SCAN+rVV10's changes of energy in a larger supercell of 128 atoms at four k-points", "program": "Our DFT code, after the semilocal runs in VASP 6.6.1, with our own scripts for the search, the relaxations and the size correction", "known_error": "As it's run here, against 42 measured levels of 3d metals on a site (19 in Si or Ge), this method was 0.23 eV off on average, or 19% of the gap (89% at worst), where guessing mid-gap is 24% off. Any that it didn't find in the gap (7) count as at its edge. That missed our pass mark, since it often mistook the change from one guest to another. It gave no value for 3 more. As it's run here, 27 levels of 3d metals were 0.44 eV from measured ones on average, or 51% of their mean depth. We count that as a miss. Any that it didn't find in the gap (7) count as at its edge. It gave no value for 3 more, which may be the harder ones. For impurities of all sorts it missed our pass mark in Ge, since it lacked over a fifth of the levels and it often mistook the change from one guest to another: 30 levels were 23% of the gap off on average, and mostly too high. The tests of the method as it's run here weren't blind: the calculation, and our rules for which values count, were refined after results on those cases had been seen, though nothing was fitted to them."}, "values": {"host_band_gap_eV": 0.44, "stable_charges": [0, -1], "further_charges_may_be_stable": true, "transition_levels": [{"charges": "0/-1", "above_valence_band_eV": null, "below_conduction_band_eV": null}]}}}, "agreement": "The functionals r²SCAN+rVV10, HSE06 and DD-RSH-CAM disagree on whether this defect can turn negative (an acceptor level): in r²SCAN+rVV10 it is stable at a charge of 0; in HSE06 and DD-RSH-CAM at 0 and −1. A level counts here however deep it is, and needn't dope the crystal. Further charges may be stable in each. No level has a value in two of them. Levels that aren't settled in HSE06 and DD-RSH-CAM are left out of this comparison, and may differ more. These results aren't independent: the hybrids start from r²SCAN+rVV10's structures and spins, or from each other's, and try no other charge, and r²SCAN+rVV10 takes HSE06's band edges.", "formation_energy_from_the_elements_in_mid_gap": {"about": "The guest comes from its element at 0 K, and any atom that it replaces returns to its own, so no compound limits their chemical potentials. The Fermi level is in the middle of HSE06's gap, and each method has its own lowest charge there. The elements have r²SCAN's structures and magnetic orders in each method, but for weak moments and moves worth under 0.05 eV, and any change that r²SCAN found in a larger supercell is added in each. Unless it's noted otherwise, the r²SCAN and rev-vdW-DF2 values are VASP's, shifted by our DFT code's difference from it on single points in r²SCAN. The HSE06 value comes from the same code and supercells as its levels, with no dispersion forces. The rev-vdW-DF2 value comes from single points in VASP on r²SCAN's structures and spins, at each charge within 0.5 eV of the lowest in r²SCAN. HSE06's and rev-vdW-DF2's formation energies haven't been checked against measurements.", "r²SCAN+rVV10": {"program": "VASP, shifted towards our DFT code", "charge": 0, "energy_eV": 1.74}, "HSE06": {"no_value": "It isn't settled in this method."}, "rev-vdW-DF2": {"program": "VASP, shifted towards our DFT code", "charge": 0, "energy_eV": 1.63}, "agreement": {"on_the_sign": "they agree", "spread_eV": 0.11, "spread_as_percent_of_the_mean_size": 7}}, "explaining_quantities": {"about": "These are for the first supercell, and the charges that came out stable, except those whose energy is only an estimate. Each functional relaxes from the last one's structure, and stops once it's predicted to gain under 8 meV more (16 in r²SCAN, after its first step), so distances may be a few hundredths of an Å off its own minimum, or still the last one's. One k-point can split bonds that should be equal, by as much as 6% for a soft centre in a narrow gap, and so a splitting of that size doesn't show a real distortion. A guest's move off its site may be false too. Orbitals are Kohn–Sham ones at the supercell's one k-point, which misses the band edges, and count from that functional's own valence-band top with no correction for the cell's charge, so they aren't transition levels. The nearest atoms needn't all be bonded.", "host_band_edges_on_r²SCAN+rVV10's_structure_with_the_mean_potentials_aligned": {"r²SCAN+rVV10": {"valence_band_top_eV": 0.0, "conduction_band_bottom_eV": 0.11}, "HSE06": {"valence_band_top_eV": -0.2, "conduction_band_bottom_eV": 0.16}}, "host_static_permittivity_in_HSE06_principal_values": [16.0, 16.0, 16.0], "r²SCAN+rVV10": {"moments_and_shares": "within VASP's atomic spheres", "nearest_atoms_of_the_replaced_atom_Å": {"Sb": [2.82, 2.82, 2.82, 2.82]}, "by_charge": {"0": {"nearest_atoms_Å": {"Sb": [2.62, 2.62, 2.64, 2.64]}, "guest_off_its_site_Å": 0.07, "largest_move_of_a_host_atom_Å": 0.26, "the_cell's_moment_μB": 5, "moment_on_the_guest_μB": 3.49, "highest_filled_orbital": {"eV": -0.03, "percent_on_the_guest": 4}, "lowest_empty_orbital": {"eV": 0.27, "percent_on_the_guest": 72}}}}, "HSE06": {"moments_and_shares": "Hirshfeld's and Voronoi's, in our DFT code", "nearest_atoms_of_the_replaced_atom_Å": {"Sb": [2.82, 2.82, 2.82, 2.82]}, "by_charge": {"-1": {"is_settled": false, "nearest_atoms_Å": {"Sb": [2.67, 2.67, 2.68, 2.68]}, "guest_off_its_site_Å": 0.08, "largest_move_of_a_host_atom_Å": 0.21, "the_cell's_moment_μB": 4, "moment_on_the_guest_μB": 3.59, "highest_filled_orbital": {"eV": -0.07, "percent_on_the_guest": 3}, "lowest_empty_orbital": {"eV": 1.51, "percent_on_the_guest": 17}}}}, "DD-RSH-CAM": {"moments_and_shares": "Hirshfeld's and Voronoi's, in our DFT code", "nearest_atoms_of_the_replaced_atom_Å": {"Sb": [2.82, 2.82, 2.82, 2.82]}, "by_charge": {"-1": {"is_settled": false, "nearest_atoms_Å": {"Sb": [2.71, 2.71, 2.71, 2.71]}, "guest_off_its_site_Å": 0.09, "largest_move_of_a_host_atom_Å": 0.17, "the_cell's_moment_μB": 4, "moment_on_the_guest_μB": 3.82, "highest_filled_orbital": {"eV": -0.07, "percent_on_the_guest": 2}, "lowest_empty_orbital": {"eV": 1.59, "percent_on_the_guest": 2}}}}}, "structure": {"host": {"relaxed_in": "r²SCAN+rVV10", "relaxed_by": "our DFT code", "cell": {"a": 6.521}, "sites": [["In", "4a", 0, 0, 0], ["Sb", "4c", 0.25, 0.25, 0.25]], "starting_structure": "a measured one from the Crystallography Open Database"}, "defect_in_r²SCAN+rVV10": {"supercell_vectors_Å": [[9.781, 0.0, -9.781], [0.0, 9.781, -9.781], [9.781, 9.781, 0.0]], "the_16_nearest_atoms_from_the_guest_by_charge_Å": {"0": [["Sb", 1.48, 1.57, 1.48], ["Sb", -1.48, 1.59, -1.48], ["Sb", -1.55, -1.46, 1.56], ["Sb", 1.57, -1.46, -1.54], ["In", 0.03, -3.16, -3.24], ["In", -3.24, -3.16, 0.03], ["In", -0.01, -3.16, 3.26], ["In", 3.26, -3.16, 0.0], ["In", -3.21, 0.12, -3.22], ["In", 3.23, 0.12, 3.23], ["In", -3.24, 0.09, 3.26], ["In", 3.26, 0.09, -3.24], ["In", -3.22, 3.31, 0.01], ["In", 0.01, 3.31, -3.22], ["In", 3.23, 3.3, 0.01], ["In", 0.02, 3.3, 3.23]]}}}, "notes": {"on all the methods": ["Charges from +1 to −3 were calculated, in a supercell of 54 atoms whose images lie 13.8 Å apart. There, at one mean-value k-point, away from Γ, VASP relaxed 33 defect structures with PBEsol, and then, with r²SCAN+rVV10, the best at each charge that the defect held. A relaxation stops, often at its first step in the second functional, once it is predicted to gain under 4 meV more in the first or 8 meV in the second (16 after its first step), and that gain is counted. One that runs out of steps may have up to 50 meV left. The size correction (after Kumagai and Oba) uses a static permittivity of 16.0, from our DFT code's perturbation theory with HSE06. That permittivity may not be converged. Of the structures in PBEsol, 8 began from random distortions, at charges of 0 and −1. Where PBEsol left other forms near the best there, the lowest few were relaxed in r²SCAN+rVV10 too. That stage found no clearly lower state that is counted.", "Only the nearest neighbours are listed, so longer bonds may be left out.", "Every value leaves out spin–orbit coupling.", "The host was relaxed with its symmetry kept. On a coarser k-mesh that both codes took, VASP's gap with the supercell's PAW files differs from our DFT code's in HSE06 by +0.021 eV (+5.8%), and in DD-RSH-CAM by +0.098 eV (+22.5%). The conduction-band bottom is set by our DFT code's gap, so depths below it from VASP's cells would change by as much against VASP's own.", "DD-RSH-CAM's share of exact exchange comes from the electronic permittivity in HSE06, since r²SCAN nearly closes the gap, and wasn't made self-consistent. Fitted to the screening in the random-phase approximation on r²SCAN's bands, its inverse range is 1.12 Å⁻¹.", "Spin–orbit coupling closes the host's gap in r²SCAN, or nearly does, and may invert its bands, so that gap's change may understate how far the edges move.", "The search can still miss a lower structure. In 91 settled defects of a random sample, twelve further random starting structures at each charge that they held lowered the least energy at some Fermi level by over 0.1 eV in 11, in r²SCAN's first supercell. The median of those falls was 0.4 eV (17% of the gap), and the largest 1.9 eV. Counting unstable charges too, 27 of 424 states fell by over 0.1 eV. This record's values include no such further random structures.", "To scale any error here, 0.1 eV is 28% of this crystal's gap in HSE06. The tests and other runs of ours that the methods' notes cite mostly used earlier builds of the programs."], "on r²SCAN+rVV10": ["Aligned by the mean electrostatic potential, HSE06's valence-band top lies 0.20 eV below r²SCAN+rVV10's, and its conduction-band bottom 0.05 eV above r²SCAN+rVV10's, whose gap is 0.11 eV with the supercell's settings. Spin–orbit coupling is left out, and may narrow that gap by up to a few tenths of an eV. Unless it is said below, a deep level stays put while those edges move, so its depth changes by that edge's shift.", "With r²SCAN+rVV10, VASP also relaxed the states that are stable or nearly so in a larger supercell, of 128 atoms whose images lie 18.4 Å apart, and corrected them likewise. That changed their energies by −0.02 eV at 0 and 0.00 eV at −1. In that cell they and the perfect crystal were last relaxed with four k-points in place of one, which by itself changed their energies by up to 0.02 eV. The results include those changes, while the structures are the first cell's. Any other charge takes the change of the nearest one that was repeated. Counting from the valence-band top, the first cell alone gave (0/−1) at 0.35 eV.", "The defect is neutral at every Fermi level, with no level in the gap. No negative state was found to be stable in the gap (though the crossing (0/−1) lies only 0.01 eV inside the conduction band).", "At a charge of 0, with five unpaired electrons and 84% of the atoms' spin on one Fe, it has 4 Sb at 2.62 to 2.64 Å, where In had 4 Sb at 2.82 Å.", "Where Fe has a partly filled d or f shell, its levels are less sure, since r²SCAN misplaces such a shell. At a charge of +1 a state with four unpaired electrons lay lowest in PBEsol, but had some of its charge in a band. So the one that was kept, with no unpaired electrons, may be an excited state, and that charge more stable than it seems.", "With the Fermi level at the valence-band top, the formation energy is 4.42 eV at a charge of −3. By these runs that charge is never stable, and in a larger cell the defect may not keep it.", "No formation energy is given at a charge of +1, where the spin that lay lowest in PBEsol had some of its charge in a band, so that the one that was kept may be an excited state.", "The chemical potentials rest on energies at 0 K in r²SCAN+rVV10, by our DFT code, of the elements, the host and any competing phases, each relaxed within its symmetry and searched for lower magnetic states in small cells. Those phases were picked from lists of known and predicted crystals by earlier calculations and learned potentials' estimates, so one may have been missed. Unmeasured cells that seem to be only the host with a little of the guest weren't counted."], "on HSE06": ["Our DFT code then relaxed the perfect cell and six of the defect's structures in HSE06, on the same lattice but without dispersion forces. The perfect cell's atoms hardly moved. The valence-band top is the perfect cell's highest level, moved by HSE06's step from its k-point to the true top, and the gap of 0.4 eV is HSE06's by our DFT code. Spin–orbit coupling is left out, and may narrow that gap by up to a few tenths of an eV.", "At each structure's end our DFT code searched for a lower electronic state, with the net spin free. The atoms were held in that search, so it can miss a state that is lower only once they have moved. At a charge of +1 it found a state 1.79 eV lower, with a net moment of 4.0 μB, which isn't counted, since a carrier is in a band or a wide orbital there, which gains too much by exchange with itself in so small a cell. At a charge of 0 it found a state 0.12 eV lower, with a net moment of 3.0 μB, which isn't counted, since a carrier is in a band or a wide orbital there, which gains too much by exchange with itself in so small a cell.", "With r²SCAN+rVV10, VASP also relaxed the states that are stable or nearly so in a larger supercell, of 128 atoms whose images lie 18.4 Å apart, and corrected them likewise. That changed their energies by −0.02 eV at 0 and 0.00 eV at −1. In that cell they and the perfect crystal were last relaxed with four k-points in place of one, which by itself changed their energies by up to 0.02 eV. HSE06 wasn't run in that cell, and its energies at those charges are given the same changes. Any other charge takes the change of the nearest one that was repeated.", "As the Fermi level rises through the gap, the defect's charge goes from 0 to −1. (0/−1) isn't settled: at a charge of 0, a further hole may well be held like the one before it, but this method can't show by how much. It isn't known whether the defect can turn positive.", "Counting from the valence-band top, the study from r²SCAN+rVV10's energies, in the same gap, has no level in the gap.", "At a charge of −1, with four unpaired electrons and 90% of the atoms' spin on one Fe, it has 4 Sb at 2.68 Å, where In had 4 Sb at 2.82 Å.", "In HSE06 some of the charge is in a band at a charge of −3, so that state is left out.", "The defect's own relaxation in HSE06 gained 0.04 eV at +1, 0.05 eV at 0, 0.08 eV at −1 and 0.05 eV at −2.", "Where Fe has a partly filled d or f shell, its levels are less sure, since its starting structures and spins come from semilocal functionals, and a hybrid too can misplace such a shell.", "These further numbers aren't settled. By HSE06's own states, at +1, 0, −1, −2 and −3, (0/−1) lies 0.04 eV inside the valence band."], "on DD-RSH-CAM": ["Our DFT code then relaxed the perfect cell and six of the defect's structures in DD-RSH-CAM, on the same lattice but without dispersion forces. The perfect cell's atoms hardly moved. The valence-band top is the perfect cell's highest level, moved by DD-RSH-CAM's step from its k-point to the true top, and the gap of 0.4 eV is DD-RSH-CAM's by our DFT code. Spin–orbit coupling is left out, and may narrow that gap by up to a few tenths of an eV. DD-RSH-CAM's share of exact exchange falls from 100% at short range to 7% at long range, which is the inverse of the crystal's electronic permittivity, and is half way between at 0.4 Å.", "At each structure's end our DFT code searched for a lower electronic state, with the net spin free. The atoms were held in that search, so it can miss a state that is lower only once they have moved. For the states that count it found none more than 0.03 eV lower.", "With r²SCAN+rVV10, VASP also relaxed the states that are stable or nearly so in a larger supercell, of 128 atoms whose images lie 18.4 Å apart, and corrected them likewise. That changed their energies by −0.02 eV at 0 and 0.00 eV at −1. In that cell they and the perfect crystal were last relaxed with four k-points in place of one, which by itself changed their energies by up to 0.02 eV. DD-RSH-CAM wasn't run in that cell, and its energies at those charges are given the same changes. Any other charge takes the change of the nearest one that was repeated.", "As the Fermi level rises through the gap, the defect's charge goes from 0 to −1. (0/−1) isn't settled: at a charge of 0, a further hole may well be held like the one before it, but this method can't show by how much. It isn't known whether the defect can turn positive.", "Counting from the valence-band top, the study from r²SCAN+rVV10's energies, in HSE06's gap of 0.4 eV, has no level in the gap.", "At a charge of −1, with four unpaired electrons and 96% of the atoms' spin on one Fe, it has 4 Sb at 2.71 Å, where In had 4 Sb at 2.82 Å.", "In DD-RSH-CAM some of the charge is in a band at a charge of +1, 0 and −3, so those are left out.", "At a charge of −2 the run of a structure that isn't among the stable ones in r²SCAN didn't finish soundly, and is left out.", "The defect's own relaxation in DD-RSH-CAM gained 0.18 eV at −1.", "Where Fe has a partly filled d or f shell, its levels are less sure, since its starting structures and spins come from semilocal functionals, and a hybrid too can misplace such a shell.", "These further numbers aren't settled. States at a charge of +1 and 0 aren't counted, since some of the charge is in a band. If they are counted, then by DD-RSH-CAM's own states, at +1, 0, −1 and −3, (+1/0) lies 0.01 eV above the valence-band top, and (0/−1) lies 0.05 eV above the valence-band top. The energy of so spread a hole depends on the cell. At its one k-point, the perfect crystal's highest filled level lies 0.15 eV below the valence-band top, and the hole gains up to 0.11 eV by exchange with itself."]}, "run_times": ["HSE06 single point, with a search for lower states, in our DFT code (54 atoms): 318 s on 8 vCPUs (AMD EPYC).", "HSE06 relaxation, with a search for lower states, in our DFT code, 7 runs (54 atoms): 231 to 6,669 s each on 8 vCPUs (AMD EPYC, Intel Xeon).", "HSE06 band edges of the host in our DFT code (2 atoms): 9 s on 16 vCPUs (Intel Xeon).", "DD-RSH-CAM single point, with a search for lower states, in our DFT code (54 atoms): 512 s on 8 vCPUs (AMD EPYC).", "DD-RSH-CAM relaxation, with a search for lower states, in our DFT code, 6 runs (54 atoms): 279 to 24,911 s each on 8 vCPUs (AMD EPYC, Intel Xeon).", "DD-RSH-CAM band edges of the host in our DFT code (2 atoms): 11 s on 16 vCPUs (Intel Xeon).", "DD-RSH-CAM relaxation, with a search for lower states, in our DFT code, which ended unfinished: 21,621 s on 8 vCPUs (Intel Xeon).", "HSE06 single point of a reference in our DFT code, 2 runs (1 atoms): 20 to 43 s each on 8 vCPUs (AMD EPYC).", "r²SCAN+rVV10 single point, with a search for lower states, in our DFT code, 2 runs (54 atoms): 98 to 481 s each on 8 vCPUs (AMD EPYC).", "r²SCAN+rVV10 single point of a reference in our DFT code, 2 runs (1 atoms): 4 to 5 s each on 8 vCPUs (AMD EPYC)."]}